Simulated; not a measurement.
{"material": "amorphous SiO₂/largely crystalline HfO₂ with an oxide layer of 50% Cs and 50% Sc", "family": "dipole layers between amorphous silica and largely crystalline hafnia", "design": {"dopant": "Cs", "codopant": "Sc", "share": 50}, "added_cations_1e14_per_cm2": {"Cs": 3.63, "Sc": 3.63}, "method": "Learned potentials made this structure. NEP89 quenched the two films, and PET-MAD relaxed them, and then, with every mass set to 25 u, melted the middle of the stack at 5000 K, held it at 3200 K for 4.5 ps, cooled it to 1400 K in 9 ps and then to 100 K, and relaxed it. r²SCAN at 500 eV (PAW, Γ point, dipole correction) then relaxed it for up to 12 steps, towards 0.12 eV/Å. Atoms tagged 0 stayed where the potentials put them, and those tagged 2 moved as one body. The undoped stacks' and crystalline oxides' values were calculated beforehand in the DFT code, with the same PAW files. A threshold shift is the vacuum step of a blank, which is the same stack with a layer of HfO₂, less this stack's.", "check_against_measurements": "This method missed its check: for six elements, differences between mean shifts were 0.32 V off, where 0.25 was allowed and predicting no change gives 0.44. That supports a large change's direction, and not its size. The other quantities are unchecked. No measured shift was compared for Cs. Measured with Sc alone, in other stacks: −0.05 V for a whole film of its oxide, with fixed charge taken out (Adachi et al., ECS Transactions 11(4), 157, 2007).", "limits": "There is no silicon channel, gate metal or fixed charge, and the layer was put at the interface by hand. The potentials have no explicit long-range electrostatics. PET-MAD's energies favour large dipoles more than r²SCAN's do, so it probably exaggerates differences between layers. The slab's free faces can set its gap. The melt's height is fixed by an assumed volume for each oxide, which the added thickness mostly repeats.", "note": "This is one small glass. Its step scatters from glass to glass by 0.6 to 1.2 V, depending on the layer, so only the mean of many is a prediction. A state's shares are as the DFT code divides it among the atoms, and another division would give other shares.", "zero_of_the_shifts": "The blank only adds HfO₂ to HfO₂, which should shift nothing, yet its vacuum step lies 0.26 ± 0.05 V from that of the stack with no layer, for an unknown cause. So the zero of these shifts is unsure by about that much, and those from the blank were mostly more negative than the measured ones.", "threshold_shift_of_all_cells_V": {"mean": -1.004, "standard_error": 0.094, "cells": 127, "mean_from_the_stack_with_no_layer": -0.738}, "r2SCAN": {"vacuum_step_hafnia_less_silica_eV": -1.749, "slab_gap_eV": 3.723, "highest_filled_state_shares": {"O": 0.95, "Si": 0.04, "Hf": 0.0, "Sc": 0.01, "Cs": 0.0}, "lowest_empty_state_shares": {"O": 0.4, "Si": 0.0, "Hf": 0.6, "Sc": 0.0, "Cs": 0.0}, "threshold_shift_V": 0.131, "largest_force_left_eV_per_angstrom": 0.76, "dopants": {"Cs": {"effective_coordination_number": 6.11, "oxygen_bond_angstrom": 3.099, "share_of_its_oxygens_on_Si": 0.62, "share_of_its_oxygens_on_Hf": 0.42}, "Sc": {"effective_coordination_number": 4.9, "oxygen_bond_angstrom": 2.104, "share_of_its_oxygens_on_Si": 0.5, "share_of_its_oxygens_on_Hf": 0.55}}, "Si_O_Si_bridges": 43, "oxygens_on_one_Si": 10, "O_O_bonds": 0}, "structure_from_the_learned_potentials": {"cell_angstrom": [10.5, 10.5, 30.0], "elements": "O O O O O O Si Si O Si Si O Si Si O O O Si O O O O O Si O Si O O O O O O Si O O Si Si Si O Si O O O O Si O O O Si O O Si Si Si O Si O O O Si O Si O O O Si O O O Si O O O Hf O Hf O O Hf O O O O O Hf Hf O O O O O O Hf O Hf O O O O Hf O O O O O O Hf Hf Hf Hf O O Hf O O O Hf Hf O O O Hf O O O Hf Hf Hf O Hf O O O Hf Hf O O Hf O O O O O Hf O Sc O Sc O Sc Cs O Cs Cs Cs O O O Sc O", "tags": "0100101101011100000011111000011001011101100101010000111000100011111111112112211222121222121121121111222111121211222221222121222221211211121121111111111111111111", "positions_angstrom": [[6.141, 8.973, 7.579], [1.171, 5.298, 10.861], [9.391, 1.949, 9.339], [10.166, 5.298, 6.533], [1.044, 7.83, 10.188], [6.963, 2.756, 8.692], [8.336, 3.223, 9.514], [0.596, 8.011, 14.171], [1.742, 6.793, 5.761], [4.091, 10.329, 10.684], [8.683, 5.002, 7.139], [9.144, 0.49, 11.419], [10.055, 1.534, 12.297], [5.582, 8.078, 15.045], [5.403, 3.307, 6.734], [3.148, 7.397, 7.938], [1.824, 9.548, 8.262], [3.17, 6.574, 6.533], [3.683, 3.306, 8.712], [4.172, 9.455, 9.328], [5.171, 9.513, 11.603], [9.126, 2.197, 13.435], [9.416, 6.689, 11.089], [3.945, 2.979, 10.302], [4.841, 6.806, 11.032], [0.199, 6.823, 6.283], [8.494, 9.266, 6.855], [4.538, 7.1, 5.805], [6.724, 8.22, 5.284], [4.468, 1.424, 10.497], [0.884, 0.932, 12.923], [7.877, 6.436, 6.918], [0.592, 8.653, 8.849], [2.683, 3.185, 11.314], [10.077, 9.801, 9.332], [9.061, 0.435, 9.779], [0.522, 6.746, 11.27], [5.528, 7.973, 11.975], [7.638, 0.006, 9.093], [7.929, 6.489, 11.66], [5.084, 7.695, 13.524], [3.407, 5.007, 6.785], [8.854, 4.558, 8.712], [0.747, 4.276, 13.189], [5.357, 8.448, 6.222], [0.115, 2.793, 11.351], [4.016, 9.436, 6.564], [3.296, 0.538, 14.13], [8.147, 7.855, 6.073], [7.968, 3.675, 6.454], [6.979, 1.038, 6.746], [7.304, 10.127, 7.567], [2.228, 0.064, 13.053], [5.541, 5.533, 10.214], [7.018, 8.833, 14.939], [4.506, 4.257, 7.7], [0.11, 7.644, 7.685], [5.345, 5.358, 8.614], [7.144, 7.902, 11.908], [3.329, 9.028, 8.012], [9.567, 7.525, 5.305], [6.842, 2.643, 7.082], [8.1, 3.451, 11.077], [9.52, 8.434, 14.209], [2.71, 10.269, 11.517], [8.56, 8.671, 15.533], [5.006, 4.113, 10.855], [1.085, 7.738, 15.687], [7.092, 5.815, 10.436], [1.28, 3.906, 11.722], [0.812, 7.074, 12.839], [1.679, 9.202, 13.797], [10.376, 3.56, 24.714], [5.273, 6.685, 20.488], [10.196, 2.536, 20.632], [10.374, 10.251, 23.189], [5.124, 9.132, 22.902], [6.113, 7.506, 18.599], [5.303, 3.764, 20.426], [5.124, 6.41, 22.702], [5.125, 3.881, 22.892], [6.872, 3.561, 24.712], [8.899, 7.742, 19.299], [8.624, 9.136, 22.896], [5.126, 0.671, 20.497], [6.874, 4.999, 23.183], [10.377, 6.367, 24.654], [10.372, 1.117, 24.666], [6.526, 2.223, 20.164], [1.623, 9.131, 22.897], [8.394, 5.06, 18.909], [3.714, 5.184, 20.97], [1.623, 7.658, 24.286], [3.232, 10.358, 20.966], [10.277, 0.512, 17.475], [8.625, 3.886, 22.9], [1.419, 0.82, 19.108], [6.766, 5.102, 21.132], [8.523, 0.113, 18.916], [10.135, 3.997, 19.111], [5.132, 1.16, 22.705], [8.624, 6.413, 22.7], [3.371, 8.807, 24.716], [5.415, 5.065, 18.986], [3.715, 7.699, 19.779], [9.82, 2.471, 17.856], [4.33, 7.785, 17.635], [1.624, 2.412, 24.291], [2.274, 5.813, 19.382], [5.124, 7.66, 24.289], [1.711, 3.776, 19.623], [8.933, 10.089, 16.218], [10.376, 4.997, 23.183], [3.375, 6.364, 24.658], [1.629, 6.408, 22.7], [10.372, 8.808, 24.713], [3.374, 10.245, 23.188], [7.289, 9.034, 19.443], [6.873, 6.367, 24.657], [6.874, 8.809, 24.715], [8.625, 1.165, 22.705], [1.755, 1.97, 20.606], [1.626, 3.878, 22.896], [0.581, 5.478, 18.088], [3.375, 3.558, 24.713], [3.375, 4.997, 23.183], [8.623, 7.663, 24.285], [5.126, 2.413, 24.287], [3.377, 1.116, 24.657], [8.839, 1.077, 20.639], [1.62, 1.158, 22.708], [3.849, 2.331, 20.364], [2.956, 9.262, 17.79], [6.874, 10.251, 23.19], [8.51, 6.263, 20.572], [5.555, 10.084, 18.926], [8.623, 7.403, 16.562], [8.625, 2.413, 24.291], [4.464, 8.977, 15.806], [1.23, 0.665, 16.185], [6.879, 1.118, 24.665], [10.145, 5.207, 20.963], [10.307, 10.38, 21.107], [1.963, 9.275, 19.51], [6.916, 7.731, 20.99], [7.035, 5.692, 17.333], [3.183, 6.2, 17.668], [10.351, 7.379, 17.791], [1.173, 7.428, 19.675], [2.464, 9.759, 15.757], [5.221, 4.628, 14.058], [6.996, 10.354, 21.09], [1.631, 3.588, 15.855], [6.752, 1.71, 17.014], [6.576, 0.919, 13.237], [7.946, 5.572, 12.977], [5.595, 6.822, 16.065], [0.395, 9.237, 18.153], [9.159, 4.02, 12.701], [6.948, 4.308, 16.194]]}, "structure_after_r2SCAN": {"cell_angstrom": [10.5, 10.5, 30.0], "elements": "O O O O O O Si Si O Si Si O Si Si O O O Si O O O O O Si O Si O O O O O O Si O O Si Si Si O Si O O O O Si O O O Si O O Si Si Si O Si O O O Si O Si O O O Si O O O Si O O O Hf O Hf O O Hf O O O O O Hf Hf O O O O O O Hf O Hf O O O O Hf O O O O O O Hf Hf Hf Hf O O Hf O O O Hf Hf O O O Hf O O O Hf Hf Hf O Hf O O O Hf Hf O O Hf O O O O O Hf O Sc O Sc O Sc Cs O Cs Cs Cs O O O Sc O", "tags": "0100101101011100000011111000011001011101100101010000111000100011111111112112211222121222121121121111222111121211222221222121222221211211121121111111111111111111", "positions_angstrom": [[6.141, 8.973, 7.579], [0.962, 5.055, 10.532], [9.391, 1.949, 9.339], [10.166, 5.298, 6.533], [1.143, 7.729, 10.058], [6.963, 2.756, 8.692], [8.353, 3.236, 9.567], [1.069, 7.686, 13.828], [1.742, 6.793, 5.761], [4.016, 10.362, 10.64], [8.683, 5.002, 7.139], [9.074, 0.428, 11.419], [10.066, 1.371, 12.345], [6.096, 7.975, 14.699], [5.403, 3.307, 6.734], [3.148, 7.397, 7.938], [1.824, 9.548, 8.262], [3.17, 6.574, 6.533], [3.683, 3.306, 8.712], [4.172, 9.455, 9.328], [5.082, 9.547, 11.579], [9.169, 2.084, 13.472], [9.504, 6.768, 11.036], [3.924, 3.021, 10.309], [4.888, 6.821, 10.895], [0.199, 6.823, 6.283], [8.494, 9.266, 6.855], [4.538, 7.1, 5.805], [6.724, 8.22, 5.284], [4.416, 1.453, 10.483], [0.745, 0.529, 13.079], [7.877, 6.436, 6.918], [0.592, 8.653, 8.849], [2.702, 3.319, 11.34], [10.077, 9.801, 9.332], [9.057, 0.433, 9.788], [0.602, 6.568, 11.038], [5.608, 8.018, 11.754], [7.638, 0.006, 9.093], [7.985, 6.567, 11.5], [5.345, 7.609, 13.316], [3.407, 5.007, 6.785], [8.854, 4.558, 8.712], [0.473, 4.254, 12.951], [5.357, 8.448, 6.222], [0.379, 2.345, 11.295], [4.016, 9.436, 6.564], [3.469, 0.527, 13.763], [8.147, 7.855, 6.073], [7.968, 3.675, 6.454], [6.979, 1.038, 6.746], [7.304, 10.127, 7.567], [2.254, -0.044, 12.915], [5.601, 5.514, 10.184], [7.517, 8.701, 14.476], [4.506, 4.257, 7.7], [0.11, 7.644, 7.685], [5.345, 5.358, 8.614], [7.205, 8.027, 11.504], [3.329, 9.028, 8.012], [9.567, 7.525, 5.305], [6.842, 2.643, 7.082], [8.245, 3.459, 11.156], [9.999, 8.106, 13.794], [2.558, 10.31, 11.315], [9.036, 8.45, 15.057], [5.066, 4.095, 10.841], [1.512, 7.264, 15.318], [7.164, 5.76, 10.345], [1.115, 3.766, 11.542], [1.286, 6.776, 12.508], [2.136, 8.927, 13.588], [11.03, 3.002, 24.077], [5.966, 6.185, 19.966], [10.839, 2.082, 20.066], [11.028, 9.692, 22.551], [5.778, 8.574, 22.264], [6.834, 6.907, 18.165], [6.032, 3.25, 19.549], [5.778, 5.852, 22.065], [5.779, 3.322, 22.255], [7.526, 3.003, 24.074], [9.604, 7.332, 18.822], [9.278, 8.577, 22.259], [5.742, 0.138, 19.881], [7.528, 4.441, 22.545], [11.031, 5.808, 24.017], [11.026, 0.559, 24.028], [7.266, 1.652, 19.557], [2.277, 8.572, 22.26], [9.128, 4.747, 18.187], [4.502, 4.619, 20.236], [2.277, 7.1, 23.648], [3.869, 9.883, 20.367], [10.79, 0.164, 16.987], [9.279, 3.327, 22.262], [1.968, 0.513, 18.569], [7.42, 4.562, 20.432], [9.104, -0.325, 18.362], [10.829, 3.616, 18.531], [5.786, 0.601, 22.067], [9.278, 5.855, 22.062], [4.025, 8.248, 24.079], [6.245, 4.296, 17.995], [4.429, 7.221, 19.418], [10.32, 2.103, 17.35], [5.033, 7.696, 17.373], [2.278, 1.853, 23.653], [2.965, 5.47, 18.816], [5.778, 7.101, 23.651], [2.384, 3.386, 19.058], [9.484, 9.863, 15.686], [11.03, 4.439, 22.545], [4.029, 5.806, 24.02], [2.283, 5.849, 22.062], [11.026, 8.25, 24.076], [4.028, 9.686, 22.55], [7.987, 8.507, 18.904], [7.527, 5.809, 24.02], [7.528, 8.25, 24.077], [9.279, 0.607, 22.068], [2.444, 1.636, 20.026], [2.28, 3.32, 22.258], [1.306, 5.074, 17.508], [4.029, 3.0, 24.076], [4.029, 4.438, 22.546], [9.277, 7.105, 23.647], [5.78, 1.855, 23.65], [4.031, 0.558, 24.02], [9.428, 0.681, 20.026], [2.274, 0.6, 22.07], [4.561, 1.799, 19.591], [3.434, 8.92, 17.491], [7.528, 9.692, 22.552], [9.146, 5.785, 19.956], [6.124, 9.39, 18.327], [9.08, 7.218, 16.149], [9.279, 1.854, 23.654], [5.069, 8.918, 15.535], [1.813, 0.373, 15.818], [7.533, 0.56, 24.028], [10.77, 4.714, 20.356], [10.966, 9.823, 20.423], [2.226, 8.973, 19.164], [7.606, 7.238, 20.498], [7.699, 5.402, 16.65], [3.954, 5.988, 17.239], [10.988, 6.96, 17.224], [1.795, 7.036, 19.128], [3.021, 9.457, 15.494], [5.04, 4.713, 13.97], [7.617, 9.831, 20.475], [1.946, 3.12, 15.178], [7.51, 1.599, 16.275], [6.471, 1.241, 12.759], [7.855, 5.794, 12.882], [6.213, 6.715, 15.703], [0.893, 8.859, 17.612], [8.926, 4.085, 13.156], [8.011, 4.257, 15.146]]}, "run_times": ["melt and quench of 2 cells with the learned potential PET-MAD, 64 runs (160 atoms): 2,066 to 4,854 s each on 4 vCPUs (AMD EPYC, Intel Xeon).", "r²SCAN relaxation, 127 runs (160 atoms): 124 to 1,353 s each on 16 vCPUs (AMD EPYC, Intel Xeon).", "HSE06 single point, 4 runs (160 atoms): 469 to 1,361 s each on 16 vCPUs (AMD EPYC, Intel Xeon)."]}